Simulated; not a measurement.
{"formula": "MnRh4Al5", "space_group": "P4/mmm", "property": "magnetic moments under pressure", "method": {"name": "r²SCAN, from cells of slightly less and more volume with the shape and atoms relaxed, at 0 K", "program": "dft", "known_error": "In our tests of r²SCAN on three strongly magnetic metals, the net moment's fall with pressure was within 12% of the measured one in two of them, but three times too small in YFe₂, and in 29 crystals whose d ln m/d ln V was 1 or more, another meta-GGA found no magnetic order in half, and typically differed by a factor of two in the rest."}, "notes": ["The remaining notes are on the crystal's structure and ground state.", "r²SCAN can give a metal moments that are too large, or that the real one lacks, and can choose the wrong order."], "caution": "The crystal's structure or ground state is in some doubt; see the notes after the results.", "structure": {"cell": {"a": 2.948, "c": 15.338}, "sites": [["Mn", "1a", 0, 0, 0], ["Rh", "2g", 0, 0, 0.2055], ["Rh", "2g", 0, 0, 0.4022], ["Al", "1d", 0.5, 0.5, 0.5], ["Al", "2h", 0.5, 0.5, 0.1056], ["Al", "2h", 0.5, 0.5, 0.3027]], "relaxed_in": "r²SCAN", "starting_structure": "a calculated one from the Alexandria database"}, "values": {"log_moment_slope_with_log_volume": 1.79, "hydrostatic_bulk_modulus_GPa": 174}, "ground_state": {"method": "r²SCAN", "program": "dft", "energy_above_hull_meV_per_atom": 14, "magnetic_order": "ferromagnetic", "kind_of_order_is_decided_in_this_method": false}, "notes_on_the_results": {"notes": ["With 2% less and more volume (steps of 0.02 in ln V), and the shape and atoms relaxed, in the same magnetic order, the pressure changes by +3.63 and −3.32 GPa, which is a bulk modulus of 174 GPa. Each 1% of volume changes a by 0.31% and c by 0.38%.", "The integral of the spin density's size, which is 0.37 μB per atom, changes by −3.74% when squeezed and by +3.43% when stretched, so d ln m/d ln V is 1.79. The net moment changes by −0.081 and +0.070 μB per formula unit.", "The remaining notes are on the crystal's structure and ground state.", "The magnetic order is undecided, since the lowest states are too close to rank with confidence."]}, "run_times": {"this_property": ["r²SCAN relaxation in a fixed cell, 5 runs (10 atoms, 676 k-points, spin-polarised): from 12 s (3 steps) to 25 s (4 steps) on 16 vCPUs (AMD EPYC), summing to 91 s."]}}